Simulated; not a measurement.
{"formula": "Cs2PtBr6", "space_group": "Fm-3m", "property": "phonon spectrum", "method": {"name": "harmonic phonons by finite displacements in r²SCAN+rVV10", "program": "The DFT code for the forces and phonopy 4.13 for the interpolation, with our own scripts for the force constants and sums", "known_error": "In our tests of r²SCAN on insulators without moments, the highest optical frequency at Γ, without any longitudinal shift, was typically 1.3% from the measured one (91 crystals) and the entropy at 298 K 1.2% (62), with nine in ten within about 6 and 4%, but one soft polar mode was 30% too low."}, "notes": ["The force constants are from frozen waves at 6 distinct wavevectors, on a superlattice that is at least 21 Å across.", "The LO–TO splitting is from Born charges and ε∞ found by perturbation theory with r²SCAN.", "The optical frequencies at Γ are without the shift of the longitudinal modes.", "The sums over the modes are given whether or not the crystal survives to each temperature, and leave out anharmonicity and thermal expansion.", "An instability between the calculated wavevectors could be missed, as could a weak one to a uniform strain.", "The Debye temperature is that of a Debye spectrum with the same mean frequency, and can lie far from the usual one, which rests on the sound waves.", "The dispersion's lines are in the reciprocal axes of the conventional cell, and run from Γ up to the wave that doubles the primitive cell. A point with * is interpolated, which is least sure for the lowest branches, and can make a real mode imaginary. At ζ = 0 the longitudinal modes have their shift for that direction.", "The values leave out spin–orbit coupling.", "The remaining notes are on the crystal's structure and ground state.", "In our tests on compounds of Rh, Ir, Pd, Pt or Au with oxygen or a halogen, the gap in r²SCAN+rVV10 was typically 30 to 50% narrower than HSE06's, which may itself be too wide."], "structure": {"cell": {"a": 10.586}, "sites": [["Cs", "8c", 0.25, 0.25, 0.25], ["Pt", "4a", 0, 0, 0], ["Br", "24e", 0.2353, 0, 0]], "relaxed_in": "r²SCAN+rVV10", "starting_structure": "a calculated one from the Materials Project"}, "values": {"has_imaginary_modes": false, "highest_frequency_cm-1": 233, "optical_frequencies_at_gamma_cm-1": [50, 50, 50, 51, 51, 51, 62, 62, 62, 95, 95, 95, 111, 111, 111, 123, 123, 123, 184, 184, 205, 228, 228, 228], "highest_longitudinal_frequency_at_gamma_cm-1": 233, "frequencies_at_zone_boundary_cm-1": {"L": [25, 25, 42, 42, 50, 54, 60, 60, 61, 65, 65, 66, 92, 98, 98, 107, 108, 108, 121, 121, 125, 185, 185, 204, 221, 221, 233], "X": [37, 37, 42, 42, 49, 51, 57, 61, 61, 69, 69, 71, 96, 98, 98, 105, 105, 109, 122, 122, 122, 184, 187, 203, 222, 224, 224]}, "dispersion_cm-1": {"(ζ, 0, 0)": {"ζ = 0": [0, 0, 0, 50, 50, 50, 51, 51, 51, 62, 62, 74, 95, 95, 95, 111, 111, 111, 123, 123, 123, 184, 184, 205, 228, 228, 233], "ζ = 1/2": [22, 22, 32, 48, 48, 50, 54, 56, 56, 66, 66, 73, 95, 96, 96, 109, 109, 110, 122, 122, 123, 184, 185, 204, 226, 226, 228], "ζ = 1": [37, 37, 42, 42, 49, 51, 57, 61, 61, 69, 69, 71, 96, 98, 98, 105, 105, 109, 122, 122, 122, 184, 187, 203, 222, 224, 224]}, "(ζ, ζ, 0)": {"ζ = 0": [0, 0, 0, 50, 50, 50, 51, 51, 51, 62, 62, 74, 95, 95, 95, 111, 111, 111, 123, 123, 123, 184, 184, 205, 228, 228, 233], "ζ = 1/2": [24, 33, 42, 44, 46, 50, 58, 59, 61, 66, 67, 67, 94, 96, 99, 107, 108, 109, 121, 122, 124, 185, 185, 203, 221, 224, 230], "ζ = 1": [37, 37, 42, 42, 49, 51, 57, 61, 61, 69, 69, 71, 96, 98, 98, 105, 105, 109, 122, 122, 122, 184, 187, 203, 222, 224, 224]}, "(ζ, ζ, ζ)": {"ζ = 0": [0, 0, 0, 50, 50, 50, 51, 51, 51, 62, 62, 74, 95, 95, 95, 111, 111, 111, 123, 123, 123, 184, 184, 205, 228, 228, 233], "ζ = 1/4*": [16, 16, 31, 46, 46, 52, 55, 55, 56, 65, 65, 72, 94, 96, 96, 109, 110, 110, 122, 122, 124, 184, 184, 204, 225, 225, 233], "ζ = 1/2": [25, 25, 42, 42, 50, 54, 60, 60, 61, 65, 65, 66, 92, 98, 98, 107, 108, 108, 121, 121, 125, 185, 185, 204, 221, 221, 233]}}, "density_of_states": {"bin_width_cm-1": 20, "percent_of_modes": [1, 7, 20, 16, 11, 11, 11, 0, 0, 7, 4, 11]}, "mean_frequency_cm-1": 105, "mean_frequency_by_element_cm-1": {"Cs": 59, "Pt": 148, "Br": 114}, "debye_temperature_of_the_mean_frequency_K": 202, "widest_gap_cm-1": 59, "branch_groups": [{"branches": 12, "range_cm-1": [0, 74], "kinetic_energy_percent": {"Cs": 48, "Br": 44}}, {"branches": 6, "range_cm-1": [92, 111], "kinetic_energy_percent": {"Br": 96}}, {"branches": 3, "range_cm-1": [121, 125], "kinetic_energy_percent": {"Br": 85, "Pt": 13}}, {"branches": 2, "range_cm-1": [184, 187], "kinetic_energy_percent": {"Br": 100}}, {"branches": 1, "range_cm-1": [203, 205], "kinetic_energy_percent": {"Br": 100}}, {"branches": 3, "range_cm-1": [221, 233], "kinetic_energy_percent": {"Pt": 52, "Br": 48}}], "zero_point_energy_meV_per_atom": 19.6, "vibrational_free_energy_meV_per_atom": {"50 K": 18, "100 K": 9, "200 K": -22, "298 K": -65, "600 K": -241, "1000 K": -534}, "vibrational_entropy_J_per_K_mol_atoms": {"50 K": 10.0, "100 K": 21.9, "200 K": 37.1, "298 K": 46.7, "600 K": 63.9, "1000 K": 76.6}, "isochoric_heat_capacity_J_per_K_mol_atoms": {"50 K": 13.6, "100 K": 20.1, "200 K": 23.5, "298 K": 24.2, "600 K": 24.8, "1000 K": 24.9}, "isochoric_specific_heat_at_298_K_J_per_g_K": 0.232, "mean_on_site_force_constant_N_per_m": {"Cs": 29, "Pt": 333, "Br": 77}, "rms_displacement_along_one_axis_at_298_K_Å": {"Cs": 0.154, "Pt": 0.118, "Br": 0.149}, "rms_displacement_along_one_axis_at_0_K_Å": {"Cs": 0.049, "Pt": 0.034, "Br": 0.051}}, "ground_state": {"method": "r²SCAN+rVV10", "program": "dft", "energy_above_hull_meV_per_atom": 0, "magnetic_order": "none"}, "notes_on_the_results": {"notes": ["The zone's boundary is listed only where a wave doubles the cell. The softest mode there has 54% of its kinetic energy on Br, 24% on Pt and 22% on Cs, and moves the atoms mostly across the wavevector."]}, "run_times": {"this_property": ["r²SCAN+rVV10 single point (9 atoms, 128 k-points): 10 s on 4 vCPUs (AMD EPYC).", "r²SCAN+rVV10 single point, 22 runs: from 10 s (9 atoms, 128 k-points) to 51 s (36 atoms, 32 k-points) on 16 vCPUs (AMD EPYC), summing to 11 min.", "r²SCAN DFPT permittivity and Born charges with their ground state (9 atoms, 5×5×5 k-mesh, further k-points of its own for the field's response): 10 s on 16 vCPUs (AMD EPYC).", "phonopy, phonon spectrum and thermal properties from given force constants (9 atoms): 3 s on 4 vCPUs (AMD EPYC).", "phonopy, phonon density of states from given force constants (9 atoms): 3 s on 4 vCPUs (AMD EPYC).", "phonopy, phonon dispersion from given force constants (9 atoms): 3 s on 4 vCPUs (AMD EPYC).", "Together these used 2.9 vCPU-hours."]}}